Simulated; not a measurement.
{"formula": "K2TlSeS", "space_group": "P2_1/m", "property": "band gap", "method": {"name": "HSE06, without phonons or spin–orbit coupling, but for the values that name the coupling", "program": "dft", "known_error": "In our tests HSE06 closed several narrow gaps, of up to 0.3 eV, and an optical one of 0.75 eV. A zero can also be false where the real crystal has a lower symmetry."}, "notes": ["The calculation keeps the crystal's symmetry, so it could miss a gap that needs orbitals or charges to order, or atoms to pair."], "structure": {"cell": {"a": 7.592, "b": 5.205, "c": 7.939, "beta": 92.02}, "sites": [["K", "2e", -0.001, 0.25, 0.2108], ["K", "2e", 0.4817, 0.25, 0.1652], ["Tl", "2e", 0.6927, 0.25, 0.5627], ["Se", "2e", 0.2806, 0.25, 0.5663], ["S", "2e", 0.7587, 0.25, 0.8824]], "relaxed_in": "r²SCAN+rVV10", "starting_structure": "a calculated one from the Alexandria database"}, "values": {"band_gap_eV": 0.0, "band_gap_with_spin_orbit_eV": 0.0}, "ground_state": {"method": "r²SCAN+rVV10", "program": "dft", "energy_above_hull_meV_per_atom": 49, "band_gap_eV": 0.0, "band_gap_with_spin_orbit_eV": 0.0, "magnetic_order": "none"}, "notes_on_the_results": {"notes": ["When HSE06 is made self-consistent with spin–orbit coupling, there is still no gap."]}, "run_times": {"this_property": ["HSE06 single point with band energies (10 atoms, 54 k-points, bands at 9 k-points): 25 s on 16 vCPUs (Intel Xeon).", "r²SCAN+SOC single point with band energies (10 atoms, 90 k-points, with a search for the band edges over many further k-points): 11 s on 16 vCPUs (AMD EPYC).", "HSE06+SOC single point with band energies (10 atoms, 54 k-points, bands at 2 k-points): 2.3 min on 32 vCPUs (Intel Xeon).", "r²SCAN single point (10 atoms, 32 k-points): 14 s on 4 vCPUs (Intel Xeon).", "r²SCAN single point (10 atoms, 280 k-points): 12 s on 16 vCPUs (Intel Xeon).", "r²SCAN single point with band energies (10 atoms, 144 k-points, bands at 214 k-points): 21 s on 16 vCPUs (Intel Xeon).", "Together these used 92 vCPU-minutes."]}}